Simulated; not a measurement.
{"reaction": "SiH2(NEt2)2 → Si(NEt2)2 + H2", "what": "Reductive elimination of H–H from bis(diethylamino)silane (BDEAS), in the gas", "ligands": {"NEt2": "diethylamido"}, "about": "Each species is calculated as one uncharged molecule in vacuum, in its lowest form found, whatever its form in a real solid, liquid or vapour. Molecules are chosen to fill series, and some have never been made.", "series": ["Reductive elimination of H–H from SiH2Z2, in the gas"], "method": {"program": "The DFT code, in Gaussian basis sets, with all electrons and scalar relativity (X2C).", "structures": "Shapes, conformers and spins were searched with the learned potential OrbMol-v2. The lowest few of each spin were then relaxed in PBE0-D3(BJ), which also gave the harmonic vibrations. That used x2c-TZVPPall on C and H, and the energies' basis on other atoms.", "energies": "Single points on those structures, each with a search for lower electronic states, in x2c-TZVPPall (quadruple zeta from K on) with added diffuse functions, and with no counterpoise correction. Open shells are unrestricted, and so is a singlet where that lowers it. Each species has the spin that is lowest in ωB97M-V, which is the main method. ωB97M(2) is a double hybrid.", "CCSD(T)": "On restricted Hartree–Fock orbitals, in x2c-TZVPPall, plus MP2's change on going to x2c-QZVPPall with added diffuse functions. Hf to Hg instead have cc-pwCVTZ-PP and cc-pwCVQZ-PP, with core potentials. The valence is correlated, with any shells just under it, and the rest is frozen. It isn't extrapolated to a complete basis.", "thermal_terms": "An ideal gas at 1 bar, of rigid rotors with PBE0-D3(BJ)'s unscaled harmonic vibrations. The entropy of modes under about 100 cm⁻¹ is damped by Grimme's formula. Only one conformer counts, so entropies and free energies of floppy molecules are rough. All the methods share these terms, and the spin–orbit shift.", "charges_and_bond_orders": "Intrinsic charges and spin populations come from the DFT code's own form of intrinsic atomic orbitals, and bond orders are Wiberg–Mayer indices in similar orbitals.", "spin_orbit_coupling": "Only degenerate radicals' first-order lowering is counted, from their PBE0 orbitals, or for a free atom from the DFT code's built-in PBE atom."}, "check_against_measurements": "On 16 measured enthalpies of reductive elimination (of H2, CH4, SiH4 or a halogen, mostly from groups 13 and 14), ωB97M-V is off by a mean of 11 kJ/mol (3.7%), and passes the marks that were set beforehand. Its changes between like molecules are 14% off, and 16 of the 16 clear ones have the right sign. The other methods' mean errors are PBE0-D3(BJ) 2.6% on 17, r²SCAN-D4 5.1% on 17, ωB97M(2) 2.3%, CCSD(T) 2.1% on 17. Cases that the two ωB97M functionals were probably fitted to don't count for those.", "check_of_the_search": "Of 139 random reactions that were searched again, with 2.5 times the effort and other random starts, 0 of 263 species and 2 of 32 saddles came out over 4 kJ/mol lower. The largest fall in a barrier was 41 kJ/mol (13%). The reaction enthalpies moved by a mean of 0.1 kJ/mol (0.04%). That leaves out 1 whose repeat hadn't ended.", "products_less_reactants": {"enthalpy_at_298_K_kJ_per_mol": {"ωB97M-V": 138.0, "PBE0-D3(BJ)": 146.6, "r²SCAN-D4": 143.9, "ωB97M(2)": 137.7, "CCSD(T)": 137.2}, "agreement": "The 5 values agree on its sign. They span 9 kJ/mol, or 7% of ωB97M-V's.", "its_parts_kJ_per_mol": {"ωB97M-V electronic energy": 148.3, "spin–orbit shift": 0.0, "PBE0-D3(BJ) zero-point energy": -16.2, "heating to 298 K": 5.9}, "PBE0-D3(BJ)_entropy_at_298_K_J_per_mol_K": 109, "ωB97M-V_Gibbs_energy_at_1_bar_kJ_per_mol": {"298 K": 105, "500 K": 81, "700 K": 56}, "D3(BJ)_dispersion's_part_of_PBE0's_value_kJ_per_mol": 2.8}, "barrier": {"path": "One step, in the reactant's spin, in which a hydrogen moves from the centre to the ligand, which leaves. No other mechanism was searched, and one may be faster.", "search": "It's the lowest found in 48 tries with the learned potential OrbMol-v2, refined in PBE0-D3(BJ). Only the potential's own saddle, which lies close by, was followed downhill to both sides.", "check_against_measurements": "A check on 9 measured activation energies (of β-hydride elimination from alkyls of B, Al and Ga, and of the decay of SiH4, Si2H6 and GeH4) missed its marks, as only 5 gave a saddle in PBE0. With ωB97M-V added for such saddles, 9 of the same cases give one, and ωB97M-V is off by a mean of 10 kJ/mol (6.3%), and most on Si2H6, whose saddle lies under its products. Its changes between like molecules are 83% off, and too few are clear for a verdict.", "from_the_separate_reactants_to_the_saddle_without_tunnelling": {"enthalpy_at_298_K_kJ_per_mol": {"ωB97M-V": 296.7, "PBE0-D3(BJ)": 284.4, "r²SCAN-D4": 279.4, "ωB97M(2)": 304.1, "CCSD(T)": 296.6}, "agreement": "The 5 values agree on its sign. They span 25 kJ/mol, or 8% of ωB97M-V's.", "its_parts_kJ_per_mol": {"ωB97M-V electronic energy": 308.6, "spin–orbit shift": 0.0, "PBE0-D3(BJ) zero-point energy": -11.5, "heating to 298 K": -0.4}, "PBE0-D3(BJ)_entropy_at_298_K_J_per_mol_K": -4, "ωB97M-V_Gibbs_energy_at_1_bar_kJ_per_mol": {"298 K": 298, "500 K": 298, "700 K": 299}, "D3(BJ)_dispersion's_part_of_PBE0's_value_kJ_per_mol": 0.5}, "saddle_in_PBE0-D3(BJ)": {"imaginary_wavenumber_cm⁻¹": 1236, "breaking": [{"bond": "Si–H", "length_Å": 1.52, "order": 0.66}, {"bond": "Si–H", "length_Å": 1.744, "order": 0.68}], "forming": [{"bond": "H–H", "length_Å": 1.132, "order": 0.25}], "moving_hydrogen's_intrinsic_charge_e": 0.05, "centre's_intrinsic_charge_e": 0.65, "atoms_Å": "Si 0.000 0.000 0.000; H 0.882 1.186 -0.357; H 0.662 1.442 0.724; C -3.362 -1.279 0.275; C -2.711 -0.026 -0.291; N -1.579 0.446 0.492; C -1.937 1.210 1.675; C -2.193 2.678 1.382; H -2.647 -2.104 0.294; H -3.714 -1.118 1.296; H -4.221 -1.580 -0.329; H -2.370 -0.225 -1.311; H -3.456 0.774 -0.375; H -2.828 0.768 2.141; H -1.135 1.126 2.411; H -2.988 2.803 0.644; H -1.288 3.145 0.989; H -2.490 3.211 2.289; C 1.308 -3.506 0.190; C 1.775 -2.073 0.389; N 0.754 -1.208 0.951; C 0.529 -1.343 2.378; C 1.449 -0.471 3.216; H 0.475 -3.538 -0.515; H 0.972 -3.953 1.128; H 2.117 -4.127 -0.203; H 2.668 -2.057 1.026; H 2.086 -1.658 -0.574; H -0.514 -1.096 2.593; H 0.650 -2.393 2.663; H 2.496 -0.734 3.056; H 1.324 0.581 2.948; H 1.231 -0.581 4.281"}}, "rates": {"method": "Transition-state theory for this one path, with no tunnelling or recrossing. It's capped where the step or its reverse would outrun the collisions of hard spheres 5 Å across. It's the forward rate alone, in the high-pressure limit, so a small molecule at a reactor's pressure can be far slower, and a surface far faster. The rates aren't checked against measurements, and an error of 10 kJ/mol changes one 8-fold at 300 °C. The methods share their entropies, whose error can be tenfold too, and isn't in the spread.", "200 °C": {"log10_of_the_rate_per_s": {"ωB97M-V": -19.9, "PBE0-D3(BJ)": -18.6, "r²SCAN-D4": -18.0, "ωB97M(2)": -20.7, "CCSD(T)": -19.9}, "spread_across_methods_in_powers_of_ten": 2.7, "in_ωB97M-V": {"set_by": "the saddle", "ΔH_kJ_per_mol": 297, "log10_of_the_prefactor_of_exp(−ΔH/RT)_per_s": 12.8}}, "300 °C": {"log10_of_the_rate_per_s": {"ωB97M-V": -14.1, "PBE0-D3(BJ)": -13.0, "r²SCAN-D4": -12.5, "ωB97M(2)": -14.8, "CCSD(T)": -14.1}, "spread_across_methods_in_powers_of_ten": 2.2, "in_ωB97M-V": {"set_by": "the saddle", "ΔH_kJ_per_mol": 296, "log10_of_the_prefactor_of_exp(−ΔH/RT)_per_s": 12.9}}, "400 °C": {"log10_of_the_rate_per_s": {"ωB97M-V": -10.0, "PBE0-D3(BJ)": -9.1, "r²SCAN-D4": -8.7, "ωB97M(2)": -10.6, "CCSD(T)": -10.0}, "spread_across_methods_in_powers_of_ten": 1.9, "in_ωB97M-V": {"set_by": "the saddle", "ΔH_kJ_per_mol": 296, "log10_of_the_prefactor_of_exp(−ΔH/RT)_per_s": 13.0}}}, "species": [{"species": "SiH2(NEt2)2", "name": "bis(diethylamino)silane (BDEAS)", "formula": "C8H22N2Si", "spin": "singlet", "starts_relaxed": {"by the learned potential": 52, "by DFT, until clearly higher": 2}, "in_PBE0-D3(BJ)": {"bonds_to_the_centre": [{"ligand": "H", "count": 2, "distances_Å": {"Si–H": 1.49}, "bond_order": 0.89, "relaxed_force_constant_N_per_m": 271, "ligand's_intrinsic_charge_e": -0.17}, {"ligand": "NEt2", "count": 2, "distances_Å": {"Si–N": 1.713}, "bond_order": 0.87, "relaxed_force_constant_N_per_m": 434, "ligand's_intrinsic_charge_e": -0.34}], "angles_degrees": {"H–Si–H": [111], "H–Si–N": [103, 113], "N–Si–N": [114]}, "centre's_charge_e": {"intrinsic": 1.03, "Bader": 2.95}, "dipole_moment_D": 1.05, "highest_filled_level_eV": -6.03, "orbital_gap_eV": 5.82, "zero_point_energy_kJ_per_mol": 778.3, "entropy_at_298_K_J_per_mol_K": 522, "strongest_harmonic_infrared_bands_[cm⁻¹,km/mol]": [[910, 231], [1062, 138], [1230, 157], [2179, 277], [3122, 179]], "atoms_Å": "Si 0.000 0.000 0.000; H 0.528 0.168 -1.383; H 0.442 1.119 0.882; C -3.096 -1.973 0.169; C -2.506 -0.857 -0.678; N -1.709 0.091 0.076; C -2.436 1.086 0.834; C -3.022 2.205 -0.013; H -2.301 -2.560 0.630; H -3.730 -1.576 0.965; H -3.709 -2.641 -0.441; H -1.877 -1.298 -1.458; H -3.308 -0.331 -1.210; H -3.237 0.604 1.408; H -1.754 1.517 1.572; H -3.709 1.821 -0.769; H -2.229 2.751 -0.527; H -3.578 2.910 0.610; C 0.701 -3.621 -0.845; C 1.429 -2.373 -0.369; N 0.629 -1.520 0.482; C 0.399 -1.985 1.835; C 1.604 -1.835 2.751; H -0.181 -3.351 -1.429; H 0.372 -4.241 -0.009; H 1.353 -4.233 -1.472; H 2.353 -2.665 0.146; H 1.744 -1.790 -1.237; H -0.444 -1.424 2.251; H 0.073 -3.033 1.825; H 2.460 -2.403 2.383; H 1.902 -0.787 2.821; H 1.374 -2.196 3.756"}}, {"species": "Si(NEt2)2", "name": "bis(diethylamido)silicon", "formula": "C8H20N2Si", "spin": "singlet", "spins_tried": ["singlet", "triplet"], "starts_relaxed": {"by the learned potential": 54, "by DFT, until clearly higher": 4}, "in_PBE0-D3(BJ)": {"bonds_to_the_centre": [{"ligand": "NEt2", "count": 2, "distances_Å": {"Si–N": 1.732}, "bond_order": 1.05, "relaxed_force_constant_N_per_m": 387, "ligand's_intrinsic_charge_e": -0.28}], "angles_degrees": {"N–Si–N": [106]}, "centre's_charge_e": {"intrinsic": 0.57, "Bader": 1.51}, "dipole_moment_D": 2.09, "highest_filled_level_eV": -5.7, "orbital_gap_eV": 5.04, "zero_point_energy_kJ_per_mol": 735.8, "entropy_at_298_K_J_per_mol_K": 501, "strongest_harmonic_infrared_bands_[cm⁻¹,km/mol]": [[948, 118], [1047, 167], [1236, 140], [3049, 100], [3125, 164]], "atoms_Å": "Si 0.000 0.000 0.000; C -0.234 2.861 2.738; C -0.161 1.356 2.532; N 0.554 0.954 1.335; C 1.887 1.514 1.179; C 2.887 0.999 2.200; H 0.740 3.300 2.960; H -0.892 3.083 3.580; H -0.635 3.353 1.850; H -1.178 0.974 2.451; H 0.276 0.894 3.428; H 1.852 2.608 1.216; H 2.233 1.254 0.173; H 2.597 1.265 3.218; H 2.965 -0.089 2.145; H 3.875 1.425 2.016; C -2.809 -1.242 2.567; C -1.440 -1.528 1.970; N -1.254 -1.019 0.624; C -2.113 -1.616 -0.390; C -2.012 -3.128 -0.502; H -3.603 -1.730 2.001; H -3.021 -0.171 2.577; H -2.860 -1.611 3.593; H -1.273 -2.611 1.976; H -0.659 -1.108 2.603; H -3.157 -1.327 -0.222; H -1.833 -1.168 -1.350; H -2.386 -3.637 0.388; H -0.976 -3.434 -0.660; H -2.605 -3.478 -1.349"}}, {"species": "H2", "name": "hydrogen", "formula": "H2", "smiles": "[H][H]", "spin": "singlet"}], "run_times": ["search over shapes, conformers and spins, with the learned potential OrbMol-v2, 3 runs (2 to 33 atoms): 10 to 227 s each on 4 vCPUs (AMD EPYC).", "PBE0-D3(BJ) relaxations and vibrations, in the DFT code, 2 runs (31 to 33 atoms): 89 to 94 s each on 16 vCPUs (AMD EPYC).", "single points in four functionals, with PBE0's charges and bond orders, in the DFT code, 3 runs (31 to 33 atoms): 88 to 105 s each on 16 vCPUs (AMD EPYC).", "PBE0-D3(BJ) relaxations and vibrations, in the DFT code (2 atoms): 3 s on 4 vCPUs (AMD EPYC).", "single points in four functionals, with PBE0's charges and bond orders, in the DFT code (2 atoms): 10 s on 4 vCPUs (AMD EPYC).", "CCSD(T) in a triple-zeta basis, and MP2 in a quadruple-zeta one, in the DFT code, 2 runs (31 to 33 atoms): 45 to 51 s each on one H200.", "CCSD(T) in a triple-zeta basis, and MP2 in a quadruple-zeta one, in the DFT code (2 atoms): 3 s on 4 vCPUs (AMD EPYC).", "search for the saddle point, with the learned potential OrbMol-v2 (33 atoms): 455 s on 4 vCPUs (Intel Xeon).", "PBE0-D3(BJ) saddle search and vibrations, in the DFT code (33 atoms): 86 s on 16 vCPUs (AMD EPYC).", "CCSD(T) in a triple-zeta basis, and MP2 in a quadruple-zeta one, in the DFT code (33 atoms): 53 s on one H100."]}